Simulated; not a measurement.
{"material": "amorphous Sc₀.₈Si₀.₂O₁.₆ on monolayer WS₂", "family": "amorphous insulators on monolayer channels", "design": {"channel": "WS2", "host": "Sc", "guest": "Si", "share": 0.2, "nitrogen": 0}, "what": "one periodic stack of amorphous Sc₀.₈Si₀.₂O₁.₆ and monolayer WS₂, with two interfaces", "formula": "Sc36W12H8O76S24Si9", "method": "A stack is periodic, with one perfect trigonal prismatic sheet of 12 formula units between the two faces of a film of the insulator. The film was melted and quenched alone by the learned potential PET-MAD, with every mass set to 25 u, and four hydrogens on each face, which extra anions balance (two H₂O in an oxide). Restraints kept it within 21 Å, the anions apart, and each hydrogen on an anion near its face. That potential, with D3's dispersion, laid the sheet on the film and set the stack's height. Then r²SCAN+rVV10 relaxed its atoms for up to about eight steps at Γ, and r²SCAN at one other k-point lined up the sheet and the film's middle by the potentials at their atoms. The insulator's edges are medians over 6 cells of the glass alone, which PET-MAD quenched and r²SCAN relaxed. They are from PBE0 with 1/ε∞ of exact exchange, in one snapshot of PET-MAD's zero-point and 300 K vibrations. The sheet is cut from the 2H crystal, as r²SCAN+rVV10 relaxes that. Its edges are the free sheet's in HSE06, each moved as spin–orbit coupling moves r²SCAN's. The code is our DFT code, but for the crystal, the spin–orbit shifts and the glass's ε∞, which are VASP's.", "check_against_measurements": {"summary": "This method failed its check, against 20 barriers for holes by photoemission on MoS₂ and WS₂ of one or more layers. A change of insulator was 1.31 eV off (root mean square), where 0.5 was allowed and predicting no change gives 1.28. The values were 1.0 eV off, and the worst, one each of TiO₂ and ZnO, 2.5 eV. Three changes of channel on silica were 0.95 eV off, against 0.57. Six conduction edges by internal photoemission were from 0.4 eV too low to 1.4 eV too high. These figures are from before hydrogen was tethered to the anions in the melt. The channel's gap, which the barrier for electrons subtracts, is unchecked, as are the density, the permittivity and the bonds.", "properties": {}}, "caveats": ["The barriers rest on the dipoles of the film's faces, which the potential and the assumed amount of hydrogen set, and the standard errors leave that out. The potential feels no long-range field, and nothing keeps a film unpolarised. So a stack's barriers are for the film's middle, between faces whose own can differ by 2 eV. An insulator that is grown on a sheet may meet it quite differently, and its screening of the sheet's gap isn't included.", "A stack has a gap if r²SCAN gives it over 0.3 eV at its one k-point. The others are averaged in, and the mean is unsound if they are the majority.", "By our own rule, a cell is partly crystallised if its cations' strongest Bragg peak is over half a perfect crystal's. Glassy ones have 0.15 to 0.4 of it, and some lie between.", "The hybrid's gaps of these glasses can miss those of real films by about 2 eV either way. Silica's is 9.9 eV against a measured 8.9 (Afanas'ev and Stesmans, 2000).", "The quick quench leaves defects in some films, such as molecules of water, or silicon with under four anions."], "this_stack": {"electron_barrier_ev": 2.609, "hole_barrier_ev": 1.787, "r2scan_gap_at_one_k_point_ev": 2.483}, "mean_of_all_stacks": {"electron_barrier_ev": 2.26, "hole_barrier_ev": 2.135, "percent_with_a_gap": 100.0}, "partly_crystallised": false, "strongest_bragg_peak_of_the_cations": 0.233, "closest_pair_across_without_hydrogen": {"atoms": "S–O", "angstrom": 2.95}, "hydrogens_on_no_anion": 0, "oxygens_with_two_or_more_hydrogens": 0, "silicons_with_under_four_anions": 0, "quench_ps": 14.4, "structure_from_learned_potential": {"lattice_angstrom": [[10.97, 0.0, 0.0], [-5.485, 9.5, 0.0], [0.0, 0.0, 24.939]], "sites_fractional": [["W", 0.1633, 0.6606, 0.0625], ["S", 0.8299, 0.3275, 0.0011], ["S", 0.8311, 0.3276, 0.1253], ["W", 0.3304, 0.9943, 0.0627], ["S", 0.9965, 0.6604, 0.0004], ["S", 0.9976, 0.6611, 0.1256], ["W", 0.1642, 0.1605, 0.0621], ["S", 0.8304, 0.8268, 1.0], ["S", 0.8304, 0.8278, 0.1245], ["W", 0.3294, 0.4929, 0.0619], ["S", 0.997, 0.1611, 0.9995], ["S", 0.9978, 0.1606, 0.1244], ["W", 0.4961, 0.8269, 0.062], ["S", 0.1631, 0.4944, 0.9997], ["S", 0.164, 0.4944, 0.125], ["W", 0.4969, 0.3271, 0.0629], ["S", 0.1636, 0.9932, 0.9998], ["S", 0.1639, 0.9946, 0.1252], ["W", 0.663, 0.6599, 0.0622], ["S", 0.331, 0.327, 0.9996], ["S", 0.3297, 0.3275, 0.125], ["W", 0.8307, 0.9943, 0.0621], ["S", 0.497, 0.6606, 0.9994], ["S", 0.4946, 0.6597, 0.1238], ["W", 0.6627, 0.16, 0.0631], ["S", 0.3296, 0.8273, 0.9998], ["S", 0.3305, 0.8273, 0.125], ["W", 0.8304, 0.495, 0.0633], ["S", 0.4974, 0.1608, 0.0003], ["S", 0.4969, 0.1607, 0.1257], ["W", 0.9975, 0.8272, 0.0628], ["S", 0.6644, 0.4937, 0.0002], ["S", 0.6632, 0.4949, 0.1256], ["W", 0.998, 0.3275, 0.0625], ["S", 0.6637, 0.9944, 1.0], ["S", 0.6629, 0.9919, 0.1248], ["Sc", 0.8689, 0.1269, 0.5506], ["O", 0.828, 0.0897, 0.3317], ["Sc", 0.4956, 0.7299, 0.5966], ["Sc", 0.3419, 0.5463, 0.7357], ["O", 0.5191, 0.01, 0.7084], ["O", 0.6188, 0.6336, 0.599], ["O", 0.2956, 0.1312, 0.418], ["O", 0.9113, 0.4664, 0.3104], ["O", 0.6034, 0.7675, 0.5135], ["Sc", 0.9519, 0.9131, 0.6924], ["Sc", 0.1172, 0.1647, 0.4615], ["O", 0.2704, 0.3606, 0.4287], ["O", 0.4455, 0.855, 0.4709], ["O", 0.0089, 0.1431, 0.7017], ["Si", 0.4995, 0.4801, 0.5749], ["Sc", 0.4553, 0.8998, 0.7769], ["O", 0.9819, 0.5701, 0.4985], ["Sc", 0.1399, 0.0113, 0.5733], ["O", 0.1196, 0.9289, 0.7411], ["O", 0.1233, 0.1853, 0.3371], ["O", 0.5737, 0.3574, 0.4248], ["Sc", 0.4221, 0.2246, 0.4814], ["Sc", 0.4195, 0.2967, 0.3588], ["Si", 0.155, 0.2217, 0.6664], ["Sc", 0.6787, 0.0136, 0.665], ["O", 0.1262, 0.474, 0.7128], ["O", 0.8014, 0.6522, 0.2736], ["Sc", 0.487, 0.3724, 0.6927], ["O", 0.8501, 0.3877, 0.7707], ["O", 0.2827, 0.8796, 0.8117], ["O", 0.654, 0.1769, 0.358], ["O", 0.5258, 0.4442, 0.5133], ["Sc", 0.7964, 0.8116, 0.5598], ["Si", 0.4718, 0.0386, 0.5767], ["O", 0.6184, 0.0876, 0.8061], ["Sc", 0.6956, 0.9412, 0.2705], ["O", 0.2353, 0.5751, 0.4821], ["O", 0.4104, 0.9189, 0.3624], ["O", 0.9873, 0.5052, 0.8935], ["O", 0.9796, 0.3176, 0.3803], ["O", 0.4591, 0.3534, 0.6146], ["O", 0.281, 0.3402, 0.7027], ["O", 0.8036, 0.3338, 0.4468], ["Sc", 0.776, 0.3377, 0.6247], ["O", 0.9203, 0.5934, 0.3941], ["O", 0.4947, 0.7453, 0.7773], ["O", 0.961, 0.5722, 0.6555], ["O", 0.1339, 0.2767, 0.6096], ["O", 0.5268, 0.5419, 0.7339], ["Sc", 0.9636, 0.6472, 0.5776], ["O", 0.1675, 0.0801, 0.6543], ["O", 0.7028, 0.675, 0.3757], ["Sc", 0.2005, 0.3942, 0.3515], ["O", 0.7681, 0.4615, 0.5695], ["O", 0.725, 0.9394, 0.5975], ["O", 0.3882, 0.4456, 0.3209], ["Sc", 0.0282, 0.491, 0.8211], ["O", 0.1603, 0.6207, 0.5838], ["Sc", 0.6645, 0.7367, 0.7499], ["Si", 0.6097, 0.7504, 0.3823], ["Si", 0.9629, 0.0656, 0.3498], ["O", 0.2482, 0.8073, 0.7138], ["O", 0.338, 0.0234, 0.611], ["Sc", 0.1785, 0.6362, 0.6646], ["Sc", 0.7495, 0.4705, 0.4926], ["O", 0.687, 0.3945, 0.6916], ["O", 0.8377, 0.7246, 0.7332], ["Si", 0.5089, 0.0585, 0.3251], ["O", 0.1571, 0.5753, 0.3699], ["O", 0.9115, 0.9293, 0.3113], ["Sc", 0.909, 0.2851, 0.296], ["O", 0.383, 0.6646, 0.6648], ["Si", 0.6059, 0.8928, 0.4786], ["O", 0.0321, 0.6619, 0.781], ["Sc", 0.9056, 0.7634, 0.3426], ["O", 0.5768, 0.7734, 0.3219], ["O", 0.4758, 0.1051, 0.5191], ["O", 0.8316, 0.6869, 0.5085], ["O", 0.561, 0.011, 0.2734], ["O", 0.7198, 0.0561, 0.4922], ["O", 0.962, 0.0081, 0.5331], ["O", 0.9459, 0.8265, 0.6158], ["O", 0.4427, 0.1952, 0.7304], ["O", 0.1127, 0.3942, 0.2753], ["O", 0.9402, 0.0679, 0.4147], ["O", 0.1223, 0.8357, 0.5359], ["Sc", 0.2583, 0.761, 0.5184], ["O", 0.9907, 0.2781, 0.8135], ["Sc", 0.1296, 0.4205, 0.5625], ["Sc", 0.2334, 0.9533, 0.3766], ["O", 0.4576, 0.6466, 0.41], ["O", 0.6225, 0.131, 0.6067], ["Sc", 0.8646, 0.5572, 0.7254], ["O", 0.6054, 0.4115, 0.3202], ["O", 0.0936, 0.7576, 0.3228], ["O", 0.7545, 0.9052, 0.7055], ["O", 0.2418, 0.1677, 0.5209], ["O", 0.8414, 0.1419, 0.2336], ["O", 0.3959, 0.1153, 0.3216], ["Si", 0.1598, 0.8173, 0.7677], ["O", 0.6382, 0.7494, 0.2311], ["Sc", 0.0094, 0.7588, 0.4622], ["Sc", 0.9649, 0.288, 0.7333], ["Sc", 0.6434, 0.2218, 0.7412], ["O", 0.239, 0.5371, 0.8105], ["O", 0.0332, 0.8898, 0.4026], ["Sc", 0.335, 0.7458, 0.4048], ["Sc", 0.3923, 0.5241, 0.475], ["O", 0.6659, 0.8953, 0.4167], ["O", 0.033, 0.2872, 0.4964], ["Sc", 0.0221, 0.4452, 0.4489], ["Sc", 0.7279, 0.3896, 0.3722], ["Sc", 0.3135, 0.0233, 0.691], ["O", 0.4334, 0.8713, 0.5737], ["Si", 0.0305, 0.5991, 0.345], ["O", 0.9216, 0.3128, 0.5865], ["O", 0.2058, 0.8036, 0.4377], ["Sc", 0.593, 0.5842, 0.2945], ["O", 0.7883, 0.2103, 0.6904], ["Sc", 0.7968, 0.1501, 0.4127], ["O", 0.371, 0.5198, 0.5615], ["H", 0.837, 0.1671, 0.197], ["H", 0.6694, 0.7432, 0.1957], ["H", 0.8366, 0.7158, 0.2436], ["H", 0.1467, 0.3532, 0.2492], ["H", 0.3079, 0.5953, 0.8367], ["H", 0.9397, 0.435, 0.9205], ["H", 0.6696, 0.1168, 0.8392], ["H", 0.0659, 0.2643, 0.8259]]}, "structure_after_r2scan": {"lattice_angstrom": [[10.97, 0.0, 0.0], [-5.485, 9.5, 0.0], [0.0, 0.0, 24.939]], "sites_fractional": [["W", 0.1501, 0.6403, 0.0572], ["S", 0.8162, 0.3067, 0.9951], ["S", 0.8175, 0.3077, 0.1199], ["W", 0.3173, 0.9738, 0.0573], ["S", 0.9841, 0.6416, 0.9945], ["S", 0.9844, 0.6409, 0.1206], ["W", 0.1507, 0.1402, 0.0569], ["S", 0.8177, 0.8074, 0.9943], ["S", 0.8179, 0.8076, 0.1195], ["W", 0.3165, 0.4733, 0.0568], ["S", 0.9841, 0.1406, 0.994], ["S", 0.9849, 0.1406, 0.1198], ["W", 0.4833, 0.8067, 0.0571], ["S", 0.1504, 0.474, 0.994], ["S", 0.1505, 0.4736, 0.1201], ["W", 0.4842, 0.3071, 0.0572], ["S", 0.1508, 0.9734, 0.9941], ["S", 0.1512, 0.9744, 0.1202], ["W", 0.65, 0.6402, 0.057], ["S", 0.3175, 0.3069, 0.994], ["S", 0.317, 0.3071, 0.1199], ["W", 0.8174, 0.9744, 0.057], ["S", 0.4834, 0.6403, 0.9939], ["S", 0.4821, 0.6392, 0.1195], ["W", 0.6496, 0.1397, 0.0575], ["S", 0.3167, 0.8069, 0.9941], ["S", 0.3171, 0.8069, 0.1202], ["W", 0.8176, 0.4752, 0.0574], ["S", 0.4839, 0.1403, 0.9943], ["S", 0.4835, 0.1404, 0.1204], ["W", 0.9848, 0.8074, 0.0574], ["S", 0.6509, 0.4739, 0.9942], ["S", 0.6503, 0.4744, 0.1203], ["W", 0.9846, 0.3073, 0.0571], ["S", 0.6502, 0.9739, 0.9943], ["S", 0.6499, 0.9728, 0.1202], ["Sc", 0.8762, 0.1324, 0.5506], ["O", 0.8323, 0.0965, 0.333], ["Sc", 0.5006, 0.7358, 0.5982], ["Sc", 0.3472, 0.5511, 0.738], ["O", 0.5223, 0.0145, 0.7105], ["O", 0.6198, 0.634, 0.6014], ["O", 0.3017, 0.1404, 0.419], ["O", 0.9171, 0.4764, 0.3121], ["O", 0.6033, 0.7668, 0.5128], ["Sc", 0.957, 0.9175, 0.6945], ["Sc", 0.1307, 0.1731, 0.4555], ["O", 0.282, 0.3721, 0.4289], ["O", 0.4472, 0.8589, 0.4727], ["O", 0.0134, 0.1488, 0.7021], ["Si", 0.5003, 0.482, 0.5767], ["Sc", 0.4573, 0.903, 0.7791], ["O", 0.9883, 0.5785, 0.4995], ["Sc", 0.1424, 0.0179, 0.5748], ["O", 0.1254, 0.9326, 0.7431], ["O", 0.1294, 0.1916, 0.3454], ["O", 0.5768, 0.3643, 0.4258], ["Sc", 0.4266, 0.2311, 0.4835], ["Sc", 0.4245, 0.3074, 0.3609], ["Si", 0.1608, 0.226, 0.6675], ["Sc", 0.6806, 0.0157, 0.6674], ["O", 0.1325, 0.4806, 0.7151], ["O", 0.8066, 0.6628, 0.2755], ["Sc", 0.4934, 0.379, 0.6938], ["O", 0.8559, 0.392, 0.7719], ["O", 0.2856, 0.8827, 0.8152], ["O", 0.6634, 0.1899, 0.3572], ["O", 0.5296, 0.4483, 0.5151], ["Sc", 0.7975, 0.8124, 0.5632], ["Si", 0.4749, 0.0421, 0.5784], ["O", 0.6208, 0.0924, 0.8084], ["Sc", 0.7004, 0.9493, 0.2715], ["O", 0.2393, 0.5796, 0.4834], ["O", 0.4187, 0.9319, 0.365], ["O", 0.9794, 0.4972, 0.894], ["O", 0.9828, 0.3249, 0.3818], ["O", 0.4597, 0.3535, 0.6156], ["O", 0.2864, 0.3445, 0.7041], ["O", 0.8076, 0.3409, 0.4485], ["Sc", 0.7798, 0.3397, 0.6263], ["O", 0.9239, 0.6039, 0.3954], ["O", 0.4983, 0.7499, 0.7788], ["O", 0.9682, 0.5776, 0.6579], ["O", 0.1417, 0.2802, 0.6101], ["O", 0.5324, 0.5477, 0.7357], ["Sc", 0.9693, 0.6524, 0.5804], ["O", 0.1715, 0.0832, 0.6564], ["O", 0.7079, 0.6847, 0.3777], ["Sc", 0.2055, 0.4049, 0.3528], ["O", 0.7756, 0.4669, 0.5716], ["O", 0.714, 0.9305, 0.5998], ["O", 0.3919, 0.4545, 0.3211], ["Sc", 0.0335, 0.4941, 0.8215], ["O", 0.1637, 0.6243, 0.5852], ["Sc", 0.6697, 0.7426, 0.7524], ["Si", 0.6125, 0.7576, 0.3829], ["Si", 0.9654, 0.072, 0.3529], ["O", 0.2566, 0.812, 0.7174], ["O", 0.3421, 0.0282, 0.613], ["Sc", 0.1854, 0.6423, 0.6664], ["Sc", 0.7557, 0.4773, 0.4947], ["O", 0.6924, 0.399, 0.6929], ["O", 0.8427, 0.7304, 0.7355], ["Si", 0.5156, 0.0693, 0.3264], ["O", 0.1611, 0.5835, 0.3712], ["O", 0.9183, 0.9393, 0.3129], ["Sc", 0.9056, 0.2911, 0.2984], ["O", 0.3886, 0.6697, 0.6666], ["Si", 0.6076, 0.8961, 0.4799], ["O", 0.0372, 0.6654, 0.7826], ["Sc", 0.91, 0.7725, 0.3448], ["O", 0.5835, 0.7812, 0.322], ["O", 0.4796, 0.1106, 0.521], ["O", 0.8353, 0.6917, 0.5105], ["O", 0.5647, 0.0175, 0.2749], ["O", 0.7218, 0.0586, 0.4943], ["O", 0.9605, 0.0077, 0.5391], ["O", 0.9486, 0.8275, 0.6187], ["O", 0.4487, 0.2017, 0.7321], ["O", 0.11, 0.3904, 0.2776], ["O", 0.937, 0.0721, 0.4176], ["O", 0.1262, 0.8419, 0.5378], ["Sc", 0.2598, 0.7643, 0.5197], ["O", 1.0, 0.2844, 0.8135], ["Sc", 0.1347, 0.424, 0.5634], ["Sc", 0.2388, 0.9617, 0.3777], ["O", 0.4588, 0.6527, 0.4093], ["O", 0.626, 0.1335, 0.6084], ["Sc", 0.8686, 0.5628, 0.7269], ["O", 0.6102, 0.4233, 0.3215], ["O", 0.099, 0.7679, 0.3251], ["O", 0.7608, 0.9113, 0.7079], ["O", 0.2402, 0.1695, 0.5193], ["O", 0.8406, 0.1502, 0.2339], ["O", 0.4027, 0.1258, 0.3228], ["Si", 0.1648, 0.8215, 0.7702], ["O", 0.6422, 0.758, 0.2303], ["Sc", 0.0137, 0.7686, 0.4647], ["Sc", 0.9699, 0.293, 0.7336], ["Sc", 0.6482, 0.2269, 0.7433], ["O", 0.2453, 0.5431, 0.8132], ["O", 0.0396, 0.9028, 0.4049], ["Sc", 0.34, 0.7554, 0.4058], ["Sc", 0.4015, 0.5364, 0.4767], ["O", 0.6648, 0.902, 0.4171], ["O", 0.0367, 0.291, 0.4972], ["Sc", 0.0265, 0.4502, 0.4509], ["Sc", 0.7325, 0.4014, 0.3737], ["Sc", 0.3196, 0.0285, 0.693], ["O", 0.434, 0.8743, 0.5748], ["Si", 0.0353, 0.6087, 0.3469], ["O", 0.927, 0.3155, 0.5886], ["O", 0.2084, 0.8103, 0.4386], ["Sc", 0.5958, 0.5928, 0.2946], ["O", 0.7912, 0.2133, 0.6921], ["Sc", 0.799, 0.1573, 0.4148], ["O", 0.374, 0.5237, 0.5627], ["H", 0.8187, 0.1739, 0.1994], ["H", 0.6793, 0.7535, 0.1959], ["H", 0.8425, 0.7281, 0.2461], ["H", 0.1421, 0.3505, 0.2505], ["H", 0.3164, 0.6042, 0.8382], ["H", 0.9012, 0.4187, 0.9113], ["H", 0.6728, 0.1205, 0.8414], ["H", 0.077, 0.2737, 0.826]]}, "definitions": "The barrier for holes is the channel's valence edge less the insulator's, and that for electrons is the insulator's conduction edge less the channel's. By our own rule, the glass's valence edge passes over one filled level for every 20 anions, which in oxides usually puts it 0.2 to 0.7 eV under the highest, and with nitrogen can put it further. Its conduction edge passes over up to as many empty levels that are spread over fewer than ten atoms.", "run_times": ["r²SCAN and HSE06 on the channel in our DFT code, 2 runs (3 to 12 atoms): 22 to 28 s each on 16 vCPUs (AMD EPYC, Intel Xeon).", "melt, quench and vibrations of the glass with PET-MAD, 6 runs (104 atoms): 2,207 to 3,698 s each on 4 vCPUs (AMD EPYC).", "r²SCAN relaxation of the glass in our DFT code, 6 runs (104 atoms): 106 to 353 s each on 16 vCPUs (AMD EPYC, Intel Xeon).", "levels of the glass in our DFT code, once with HSE06 and twice with dielectric-dependent PBE0, 6 runs (104 atoms): 241 to 476 s each on 16 vCPUs (AMD EPYC, Intel Xeon).", "melt and quench of the film with PET-MAD, 16 runs (129 atoms): 1,829 to 2,538 s each on 4 vCPUs (AMD EPYC).", "relaxation of the sheet on the film with PET-MAD and D3, 16 runs (165 atoms): 393 to 1,036 s each on 4 vCPUs (AMD EPYC).", "r²SCAN+rVV10 relaxation of the stack in our DFT code, 16 runs (165 atoms): 64 to 180 s each on 16 vCPUs (AMD EPYC, Intel Xeon)."]}